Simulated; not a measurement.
{"formula": "Ba2HfSe3S", "space_group": "Immm", "property": "electronic permittivity and Born charges", "method": {"name": "HSE06 perturbation theory, with the ions held, on the structure from r²SCAN+rVV10", "program": "dft", "known_error": "In our tests of HSE06 on 19 crystals without moments, the electronic permittivity was typically 2% from the measured one, and at worst 35% too low."}, "notes": ["The indices and the reflectance, at normal incidence, hold well below the gap and above the vibrations, and the polarisability is by Clausius and Mossotti's relation. A single permittivity is a mean over directions, and the single index and the reflectance follow from the mean electronic permittivity. The principal indices are listed lowest first, and the birefringence is their spread.", "Tensors have x along a and y in the plane of a and b, and a Born tensor is that of the atom at its site's listed position, with a row for each direction of the field. An element's sites are numbered in the structure's order.", "The structure's stability wasn't tested in HSE06.", "The values leave out spin–orbit coupling."], "caution": "Some of these results are doubtful; see the notes after them.", "values": {"electronic_permittivity": 6.53, "refractive_index": 2.56, "principal_refractive_indices": [2.487, 2.576, 2.604], "birefringence": 0.116, "reflectance_below_the_gap": 0.191, "electronic_polarisability_Å3_per_formula_unit": 32.1, "electronic_permittivity_tensor": [[6.64, 0, 0], [0, 6.78, 0], [0, 0, 6.19]], "born_charges_e": [{"site": "Ba", "mean": 2.74, "tensor": [[2.62, 0, 0], [0, 2.65, 0], [0, 0, 2.94]]}, {"site": "Hf", "mean": 6.76, "tensor": [[7.69, 0, 0], [0, 7.43, 0], [0, 0, 5.17]]}, {"site": "Se1", "mean": -3.13, "tensor": [[-2.13, 0, 0], [0, -5.66, 0], [0, 0, -1.59]]}, {"site": "Se2", "mean": -2.85, "tensor": [[-2.21, 0, 0], [0, -2.41, 0], [0, 0, -3.95]]}, {"site": "S", "mean": -3.39, "tensor": [[-6.37, 0, 0], [0, -2.25, 0], [0, 0, -1.57]]}]}, "structure": {"cell": {"a": 4.93, "b": 5.135, "c": 16.386}, "sites": [["Ba", "4i", 0, 0, 0.3592], ["Hf", "2a", 0, 0, 0], ["Se", "2d", 0.5, 0, 0.5], ["Se", "4i", 0, 0, 0.1641], ["S", "2b", 0, 0.5, 0.5]], "relaxed_in": "r²SCAN+rVV10", "starting_structure": "a calculated one from the Alexandria database"}, "ground_state": {"method": "r²SCAN+rVV10", "program": "dft", "energy_above_hull_meV_per_atom": 24, "magnetic_order": "none"}, "notes_on_the_results": {"notes": ["Those differ slightly, which adds to the error of any difference between the runs, and can by itself fail a check.", "The field's k-mesh was a little too coarse. So HSE06's response is corrected by two thirds of the change that r²SCAN shows from that mesh to a converged one, since HSE06's electronic permittivity changed by about that share in our tests. Uncorrected, the mean electronic permittivity is 6.34.", "Where the gap without exact exchange is narrow or closed, as it is here, HSE06's electronic permittivity can be far off.", "The remaining notes are on the crystal's structure and ground state.", "At its size, the gap in r²SCAN+rVV10 is typically 20 to 40% too narrow, by our tests, and can be under half the real one."]}, "run_times": {"this_property": ["HSE06 single point (7 atoms, 36 k-points): 15 s on 16 vCPUs (AMD EPYC).", "HSE06 DFPT permittivity and Born charges with their ground state (7 atoms, 36 k-points): 18 min on 16 vCPUs (AMD EPYC).", "r²SCAN DFPT permittivity and Born charges with their ground state (7 atoms, 36 k-points): 2.1 min on 4 vCPUs (AMD EPYC).", "r²SCAN DFPT permittivity and Born charges with their ground state (7 atoms, 144 k-points, 576-point k-mesh for the density and further k-points of its own for the field's response): 47 s on 16 vCPUs (AMD EPYC).", "Together these used 5.2 vCPU-hours."]}}